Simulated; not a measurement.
{"formula": "LaMg9Ni3", "space_group": "C2/m", "property": "relaxed structure and formation energy", "method": {"name": "r²SCAN", "program": "dft", "known_error": "On alloys and other crystals with few anions or none in our tests, it missed measured formation enthalpies by 0.05 eV per atom and volumes by 1.5% on average. Its competing phases and elements may have used any of our builds. Put on one zero, their energies agreed within 0.13 meV per atom in nine of ten, but about one magnetic run in fifty ended in another state."}, "notes": ["A learned potential took the relaxation's first steps, and DFT finished it. No distortion of lower symmetry was looked for, except any that an order of spins or orbitals brings, so the crystal may be unstable against one.", "The hull is built from a list of measured and predicted phases of these elements, in the same method. Most of those were relaxed by a learned potential and then loosely by DFT, which in a few left the potential's cell as it was.", "In our tests the cohesive energies of 22 transition metals missed by 0.4 eV per atom on average, and a compound carries its elements' errors in proportion.", "The states at the Fermi level are averaged over about 0.1 eV.", "A label such as Mg1 counts that element's sites, in the structure's order.", "The formation energy is relative to double hcp La, hcp Mg and ferromagnetic fcc Ni.", "Our list of phases has no other structure of this formula, so none was compared."], "structure": {"cell": {"a": 5.416, "b": 14.004, "c": 7.101, "beta": 110.56}, "sites": [["La", "2a", 0, 0, 0], ["Mg", "2c", 0, 0, 0.5], ["Mg", "8j", 0.0881, 0.3855, 0.2145], ["Mg", "8j", 0.1544, 0.1806, 0.3234], ["Ni", "2d", 0, 0.5, 0.5], ["Ni", "4e", 0.25, 0.25, 0]], "relaxed_in": "r²SCAN", "before_relaxation": {"source": "a calculated one from the Alexandria database", "space_group": "C2/m", "cell": {"a": 5.46, "b": 14.122, "c": 7.054, "beta": 110.05}, "sites": [["La", "2a", 0, 0, 0], ["Mg", "2c", 0, 0, 0.5], ["Mg", "8j", 0.0866, 0.3862, 0.2159], ["Mg", "8j", 0.1489, 0.1805, 0.3226], ["Ni", "2d", 0, 0.5, 0.5], ["Ni", "4e", 0.25, 0.25, 0]]}}, "values": {"formation_energy_eV_per_atom": -0.069, "energy_above_hull_meV_per_atom": 63, "cohesive_energy_eV_per_atom": 2.63, "band_gap_eV": 0.0, "states_at_fermi_level_per_eV_per_atom": 0.52, "unenhanced_sommerfeld_coefficient_mJ_per_K2_per_mol_of_atoms": 1.23, "density_g_per_cm3": 3.52, "volume_Å3_per_atom": 19.4, "magnetic_order": "none", "dimensions_of_bonding": 3, "is_polar": false, "nearest_neighbours_Å": {"Mg–Ni": 2.7, "La–Mg": 3.32}, "neighbours": {"La": "14 Mg at 3.32 to 3.55 Å and 6 Ni (2 at 3.63 and 4 at 3.75 Å)", "Mg1": "2 Ni at 2.71 Å, 8 Mg (4 at 2.91 and 4 at 3.07 Å) and 2 La at 3.55 Å [icosahedron]", "Mg2": "3 Ni (1 at 2.70, 1 at 2.75 and 1 at 2.76 Å), 7 Mg at 2.85 to 3.22 Å and 2 La at 3.41 and 3.50 Å [distorted icosahedron]", "Mg3": "3 Ni (1 at 2.71, 1 at 2.74 and 1 at 3.13 Å), 9 Mg at 2.87 to 3.47 Å and 1 La at 3.32 Å", "Ni1": "10 Mg (2 at 2.71, 4 at 2.75 and 4 at 3.13 Å) and 2 La at 3.63 Å [icosahedron]", "Ni2": "8 Mg at 2.70 to 2.76 Å, 2 Ni at 2.71 Å and 2 La at 3.75 Å [icosahedron]"}, "lowest_mixture_of_other_formulas": [{"formula": "Mg2Ni", "space_group": "P6_222", "share_of_atoms": 0.543, "formation_energy_eV_per_atom": -0.123, "structure_is_from": "the Materials Project"}, {"formula": "La2Mg17", "space_group": "P6_3/mmc", "share_of_atoms": 0.258, "formation_energy_eV_per_atom": -0.093, "structure_is_from": "the Materials Project"}, {"formula": "LaMg2Ni", "space_group": "Cmcm", "share_of_atoms": 0.199, "formation_energy_eV_per_atom": -0.208, "structure_is_from": "the Materials Project"}], "energy_above_that_mixture_meV_per_atom": 63}, "notes_on_the_results": {"notes": ["No lower state came from starting with parallel or opposed spins."]}, "run_times": {"relaxation_and_ground_state": ["The learned potential PET-OMat, first guess at the structure, which DFT may not use (13 atoms): 9 s on 4 vCPUs (Intel Xeon).", "r²SCAN single point, 3 runs (13 atoms): from 13 s (160 k-points, light settings) to 27 s (40 k-points, spin-polarised) on 4 vCPUs (Intel Xeon), summing to 65 s.", "r²SCAN single point, 8 runs: from 6 s (13 atoms, 160 k-points, spin-polarised, light settings) to 52 s (26 atoms, 80 k-points, spin-polarised, light settings) on 16 vCPUs, summing to 2.9 min.", "r²SCAN relaxation (13 atoms, 192 k-points, 5 steps): 9 s on 16 vCPUs (AMD EPYC).", "r²SCAN single point with band energies (13 atoms, 192 k-points, bands at 267 k-points): 15 s on 16 vCPUs (Intel Xeon).", "Together these used 58 vCPU-minutes."]}}